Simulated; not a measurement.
{"formula": "ZnSc2S4", "space_group": "Pnma", "property": "effective masses", "method": {"name": "r²SCAN without spin–orbit coupling or phonons, as the bare bands' conductivity masses, averaged over each edge's carriers at 300 K", "program": "The DFT code and BoltzTraP2 26.3.1", "known_error": "In our tests against HSE06 with spin–orbit coupling, r²SCAN's mean masses were 8% off for the electrons of 12 semiconductors and 13% off for the holes of nine, which were mostly too light."}, "notes": ["A carrier's mass is the harmonic mean over directions.", "The distance to the next band is the least at one k-point, among the states within 0.1 eV of the edge.", "The remaining notes are on the crystal's structure and ground state.", "The gap in r²SCAN is typically 20 to 30% too narrow, by our tests."], "caution": "The crystal's structure or ground state is in some doubt; see the notes after the results.", "structure": {"cell": {"a": 12.806, "b": 7.418, "c": 6.104}, "sites": [["Zn", "4c", 0.0909, 0.25, 0.4133], ["Sc", "4a", 0, 0, 0], ["Sc", "4c", 0.2619, 0.25, 0.0029], ["S", "4c", 0.0895, 0.25, 0.7842], ["S", "4c", 0.4246, 0.25, 0.2501], ["S", "8d", 0.1686, 0.0037, 0.2393]], "relaxed_in": "r²SCAN", "starting_structure": "a guess, made by putting other elements into another crystal's structure, and relaxing or resizing it with learned potentials"}, "values": {"electron_mass_mₑ": 1.4, "electron_masses_by_direction_mₑ": {"along b": 0.83, "along a": 1.6, "along c": 4.0}, "electron_density_of_states_mass_mₑ": 2.7, "effective_density_of_conduction_states_at_300_K_per_cm3": 1.1e+20, "conduction_bottom_at": "Γ", "distance_to_the_next_conduction_band_eV": 0.0, "hole_mass_mₑ": 0.64, "hole_masses_by_direction_mₑ": {"along a": 0.48, "along b": 0.6, "along c": 1.0}, "hole_density_of_states_mass_mₑ": 0.77, "effective_density_of_valence_states_at_300_K_per_cm3": 1.7e+19, "valence_top_at": "Γ", "distance_to_the_next_valence_band_eV": 0.0}, "ground_state": {"method": "r²SCAN", "program": "dft", "energy_above_hull_meV_per_atom": 29, "magnetic_order": "none"}, "notes_on_the_results": {"notes": ["The remaining notes are on the crystal's structure and ground state.", "Another structure of this formula, one from the Materials Project in space group Fd-3m, lies 26 meV per atom below the crystal."]}, "run_times": {"this_property": ["r²SCAN single point with band energies, 6 runs (28 atoms, 18 k-points): from 13 s (bands at 28 k-points) to 64 s (bands at 320 k-points) on 16 vCPUs (AMD EPYC), summing to 3.8 min.", "BoltzTraP2, band interpolation and Boltzmann transport (28 atoms, 10 bands, 495 irreducible k-points): 11 s on 4 vCPUs (AMD EPYC).", "Together these used 62 vCPU-minutes."]}}